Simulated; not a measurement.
{"formula": "Cs3IBr2", "space_group": "P-3m1", "property": "effective masses", "method": {"name": "r²SCAN+rVV10 without spin–orbit coupling or phonons, as the bare bands' conductivity masses, averaged over each edge's carriers at 300 K", "program": "The DFT code and BoltzTraP2 26.3.1", "known_error": "We have no test on bands as narrow as its holes', whose masses depend strongly on the functional, and whose real carriers often hop as small polarons, while in our tests the electrons' masses of 12 semiconductors were 8% off HSE06's."}, "notes": ["A carrier's mass is the harmonic mean over directions.", "The distance to the next band is the least at one k-point, among the states within 0.1 eV of the edge.", "Spin–orbit coupling on its heavy atoms can change the masses markedly.", "Spin–orbit coupling splits a degenerate valence top, and can make the holes' density-of-states mass lighter.", "Values are capped at 50 mₑ. A heavier mass is only rough, and the interpolation's noise can make it far too light.", "The remaining notes are on the crystal's structure and ground state.", "The gap of a halide in r²SCAN+rVV10 is typically 25 to 35% too narrow, by our tests.", "With spin–orbit coupling a gap in r²SCAN+rVV10 is usually too narrow, so it needn't be nearer the real one than the gap without."], "values": {"electron_mass_mₑ": 0.38, "electron_masses_by_direction_mₑ": {"in the ab plane": 0.38, "along c": 0.37}, "electron_density_of_states_mass_mₑ": 0.37, "effective_density_of_conduction_states_at_300_K_per_cm3": 5.7e+18, "conduction_bottom_at": "Γ", "distance_to_the_next_conduction_band_eV": 1.24, "hole_mass_mₑ": 6.9, "hole_masses_by_direction_mₑ": {"in the ab plane": 4.6, "along c": "over 50"}, "hole_density_of_states_mass_mₑ": 9.0, "effective_density_of_valence_states_at_300_K_per_cm3": 6.7e+20, "valence_top_at": "Γ", "distance_to_the_next_valence_band_eV": 0.0}, "structure": {"cell": {"a": 5.211, "c": 12.759}, "sites": [["Cs", "1a", 0, 0, 0], ["Cs", "2d", "1/3", "2/3", 0.3171], ["I", "1b", 0, 0, 0.5], ["Br", "2d", "1/3", "2/3", 0.8416]], "relaxed_in": "r²SCAN+rVV10", "starting_structure": "a calculated one from the Open Quantum Materials Database"}, "ground_state": {"method": "r²SCAN+rVV10", "program": "dft", "energy_above_hull_meV_per_atom": 44, "magnetic_order": "none"}, "notes_on_the_results": {"notes": ["Holes, whose edge lies at Γ: 4.61 mₑ in the ab plane and 260 along c, with a harmonic mean of 6.85. Their density-of-states mass, with all bands and valleys, is 8.96 mₑ. Two bands meet at the edge, to within 5 meV."]}, "run_times": {"this_property": ["r²SCAN+rVV10 single point with band energies, 3 runs (6 atoms, 36 k-points): from 7 s (bands at 12 k-points) to 14 s (bands at 31 k-points) on 4 vCPUs, summing to 30 s.", "r²SCAN+rVV10 single point with band energies, 3 runs (6 atoms, 36 k-points): from 10 s (bands at 161 k-points) to 11 s (bands at 320 k-points) on 16 vCPUs (AMD EPYC), summing to 31 s.", "BoltzTraP2, band interpolation and Boltzmann transport (6 atoms, 4 bands, 252 irreducible k-points): 8 s on 4 vCPUs (Intel Xeon).", "Together these used 11 vCPU-minutes."]}}